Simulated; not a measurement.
{"formula": "ErAl3(BO3)4", "space_group": "R32", "property": "infrared spectrum", "method": {"name": "r²SCAN, from the harmonic vibrations at Γ and the Born charges", "program": "our DFT code", "known_error": "In our tests of r²SCAN on 200 measured infrared and Raman lines of 41 crystals, half of the frequencies were within 1.6% and nine in ten within 7%, soft ones worst, but no intensity was compared with a measurement; none of those tests used our PAW files with 4f in the core."}, "notes": ["By symmetry, the optical modes are 7A1, seen in Raman spectra alone; 12A2, seen in infrared spectra alone; and 19E, seen in both Raman and infrared spectra.", "Only a few kinds of bond are examined in naming a mode's motion, so it may also stretch others.", "The lines are at their harmonic, transverse frequencies. Stability away from Γ wasn't calculated. Intensities are areas, averaged over directions and for a mole of the formula as it's written. A relative one has the largest as 100, and is null where symmetry forbids the line. Brackets give the direction of the field that is absorbed. Only the main shares of the kinetic energy are given.", "The remaining notes are on the crystal's structure and ground state.", "Er is calculated as trivalent, with its 4f electrons held in the core, so their moment and levels are left out. Its PAW file is pslibrary's, regenerated with an added f projector that was set by agreement with VASP.", "The gap in r²SCAN is usually too narrow, but the 4f levels that are left out, above all Pr's and Tb's, can really lie inside a wide gap, and make the real one narrower still."], "values": {"infrared_active_lines": 31, "strongest_line_cm-1": 1268, "its_intensity_km_per_mol": 5380, "total_intensity_km_per_mol": 17719, "highest_polar_longitudinal_frequency_cm-1": 1467, "lines": [{"frequency_cm-1": 74, "symmetry": "A2 (∥ c)", "relative_intensity": 1, "raman_active": false, "kinetic_energy": "Er 45%, O 44%"}, {"frequency_cm-1": 104, "symmetry": "E (⊥ c)", "relative_intensity": 3, "raman_active": true, "kinetic_energy": "Er 56%, O 29%"}, {"frequency_cm-1": 220, "symmetry": "A2 (∥ c)", "relative_intensity": 0, "raman_active": false, "kinetic_energy": "O 86%", "motion": "turns BO₃ groups"}, {"frequency_cm-1": 231, "symmetry": "E (⊥ c)", "relative_intensity": 0, "raman_active": true, "kinetic_energy": "O 74%", "motion": "shifts BO₃ groups"}, {"frequency_cm-1": 237, "symmetry": "A2 (∥ c)", "relative_intensity": 0, "raman_active": false, "kinetic_energy": "O 76%, Er 17%", "motion": "turns BO₃ groups"}, {"frequency_cm-1": 261, "symmetry": "E (⊥ c)", "relative_intensity": 0, "raman_active": true, "kinetic_energy": "O 73%, Al 17%"}, {"frequency_cm-1": 265, "symmetry": "A1", "relative_intensity": null, "raman_active": true, "kinetic_energy": "O 59%, Al 27%", "motion": "shifts BO₃ groups"}, {"frequency_cm-1": 294, "symmetry": "A2 (∥ c)", "relative_intensity": 5, "raman_active": false, "kinetic_energy": "O 55%, Al 30%"}, {"frequency_cm-1": 305, "symmetry": "E (⊥ c)", "relative_intensity": 0, "raman_active": true, "kinetic_energy": "O 65%, Al 24%"}, {"frequency_cm-1": 327, "symmetry": "A2 (∥ c)", "relative_intensity": 1, "raman_active": false, "kinetic_energy": "O 67%, Al 26%"}, {"frequency_cm-1": 341, "symmetry": "E (⊥ c)", "relative_intensity": 7, "raman_active": true, "kinetic_energy": "O 87%", "motion": "turns BO₃ groups"}, {"frequency_cm-1": 376, "symmetry": "E (⊥ c)", "relative_intensity": 10, "raman_active": true, "kinetic_energy": "O 74%, Al 22%", "motion": "turns BO₃ groups"}, {"frequency_cm-1": 383, "symmetry": "A2 (∥ c)", "relative_intensity": 11, "raman_active": false, "kinetic_energy": "O 48%, Al 40%"}, {"frequency_cm-1": 396, "symmetry": "A1", "relative_intensity": null, "raman_active": true, "kinetic_energy": "O 65%, Al 34%"}, {"frequency_cm-1": 397, "symmetry": "E (⊥ c)", "relative_intensity": 0, "raman_active": true, "kinetic_energy": "O 58%, Al 28%"}, {"frequency_cm-1": 423, "symmetry": "E (⊥ c)", "relative_intensity": 2, "raman_active": true, "kinetic_energy": "O 78%"}, {"frequency_cm-1": 463, "symmetry": "A2 (∥ c)", "relative_intensity": 5, "raman_active": false, "kinetic_energy": "O 57%, Al 25%, B 17%", "motion": "stretches Al–O"}, {"frequency_cm-1": 487, "symmetry": "E (⊥ c)", "relative_intensity": 0, "raman_active": true, "kinetic_energy": "O 50%, Al 38%", "motion": "stretches Al–O"}, {"frequency_cm-1": 495, "symmetry": "A2 (∥ c)", "relative_intensity": 3, "raman_active": false, "kinetic_energy": "O 55%, Al 30%, B 15%", "motion": "stretches Al–O"}, {"frequency_cm-1": 498, "symmetry": "E (⊥ c)", "relative_intensity": 66, "raman_active": true, "kinetic_energy": "Al 52%, O 45%", "motion": "stretches Al–O"}, {"frequency_cm-1": 533, "symmetry": "E (⊥ c)", "relative_intensity": 2, "raman_active": true, "kinetic_energy": "O 59%, Al 38%", "motion": "stretches Al–O"}, {"frequency_cm-1": 559, "symmetry": "A1", "relative_intensity": null, "raman_active": true, "kinetic_energy": "O 63%, Al 32%", "motion": "stretches Al–O"}, {"frequency_cm-1": 613, "symmetry": "E (⊥ c)", "relative_intensity": 1, "raman_active": true, "kinetic_energy": "O 79%", "motion": "bends BO₃ groups"}, {"frequency_cm-1": 666, "symmetry": "A2 (∥ c)", "relative_intensity": 1, "raman_active": false, "kinetic_energy": "O 76%, B 19%", "motion": "bends BO₃ groups"}, {"frequency_cm-1": 674, "symmetry": "A1", "relative_intensity": null, "raman_active": true, "kinetic_energy": "O 88%", "motion": "bends BO₃ groups"}, {"frequency_cm-1": 678, "symmetry": "A2 (∥ c)", "relative_intensity": 27, "raman_active": false, "kinetic_energy": "B 63%, O 35%", "motion": "bends BO₃ groups"}, {"frequency_cm-1": 679, "symmetry": "E (⊥ c)", "relative_intensity": 0, "raman_active": true, "kinetic_energy": "O 78%, B 18%", "motion": "bends BO₃ groups"}, {"frequency_cm-1": 709, "symmetry": "E (⊥ c)", "relative_intensity": 2, "raman_active": true, "kinetic_energy": "O 77%, B 19%", "motion": "bends BO₃ groups"}, {"frequency_cm-1": 757, "symmetry": "E (⊥ c)", "relative_intensity": 4, "raman_active": true, "kinetic_energy": "O 50%, B 48%", "motion": "bends BO₃ groups"}, {"frequency_cm-1": 770, "symmetry": "A2 (∥ c)", "relative_intensity": 6, "raman_active": false, "kinetic_energy": "B 65%, O 34%", "motion": "bends BO₃ groups"}, {"frequency_cm-1": 975, "symmetry": "A1", "relative_intensity": null, "raman_active": true, "kinetic_energy": "O 100%", "motion": "stretches B–O symmetrically"}, {"frequency_cm-1": 997, "symmetry": "E (⊥ c)", "relative_intensity": 1, "raman_active": true, "kinetic_energy": "O 99%", "motion": "stretches B–O symmetrically"}, {"frequency_cm-1": 1023, "symmetry": "A1", "relative_intensity": null, "raman_active": true, "kinetic_energy": "O 98%", "motion": "stretches B–O symmetrically"}, {"frequency_cm-1": 1268, "symmetry": "E (⊥ c)", "relative_intensity": 100, "raman_active": true, "kinetic_energy": "B 74%, O 25%", "motion": "stretches B–O antisymmetrically"}, {"frequency_cm-1": 1302, "symmetry": "E (⊥ c)", "relative_intensity": 18, "raman_active": true, "kinetic_energy": "B 68%, O 31%", "motion": "stretches B–O antisymmetrically"}, {"frequency_cm-1": 1314, "symmetry": "A1", "relative_intensity": null, "raman_active": true, "kinetic_energy": "B 71%, O 28%", "motion": "stretches B–O antisymmetrically"}, {"frequency_cm-1": 1330, "symmetry": "A2 (∥ c)", "relative_intensity": 0, "raman_active": false, "kinetic_energy": "B 72%, O 28%", "motion": "stretches B–O antisymmetrically"}, {"frequency_cm-1": 1347, "symmetry": "E (⊥ c)", "relative_intensity": 47, "raman_active": true, "kinetic_energy": "B 72%, O 28%", "motion": "stretches B–O antisymmetrically"}]}, "structure": {"cell": {"a": 9.269, "c": 7.2}, "sites": [["Er", "3a", 0, 0, 0], ["Al", "9d", 0.5556, 0, 0], ["B", "3b", 0, 0, 0.5], ["B", "9e", 0.4435, 0, 0.5], ["O", "9e", 0.5918, 0, 0.5], ["O", "9e", 0.8512, 0, 0.5], ["O", "18f", 0.0328, 0.2159, 0.1867]], "relaxed_in": "r²SCAN", "starting_structure": "a measured one from the Crystallography Open Database"}, "ground_state": {"method": "r²SCAN", "program": "our DFT code", "energy_above_hull_meV_per_atom": 0, "magnetic_order_without_4f_moments": "none"}, "notes_on_the_results": {"notes": ["The Born charges, as means over directions and each element's atoms, are 3.76 for Er, 3.20 for Al, 2.23 for B and −1.86 for O. A line's dipole needn't follow from the mean Born charges, since their principal values run from 1.13 to 2.93 for B and from −2.57 to −1.21 for O."]}, "run_times": {"this_property": ["Our DFT code, r²SCAN DFPT Γ-point phonons, permittivity and Born charges with their ground state (20 atoms, 4×4×4 k-mesh): 4.9 min on 16 vCPUs (AMD EPYC)."]}}